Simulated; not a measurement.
{"subject": "A step of wet etching: the Si–Ge bond of SiH(GeH₃)₂–GeH₃, attacked in water by H₂O₂ with HCl, as an oxidant, with 3 further water molecules", "context": "The cluster is a free molecule that stands for one site of SiGe, with no lattice to hold it. The etchant is met in the SC-2 clean. Clusters and etchants are crossed systematically, so this needn't be a workable etch, and one step's rate isn't a film's etch rate.", "cluster_smiles": "[GeH3][SiH:1]([GeH3])[GeH3:2]", "etchant_smiles": "[OH:3][OH:4].Cl", "numbered_atoms": "1 is the centre, 2 leaves it, and 3 or an atom like it attacks, and parts from 4. Protons on N, O, S and halogens are free to move, so the names are of the starting forms.", "total_charge": 0, "method": {"search": "A learned potential (OrbMol-v2), with a correction for the solvent that we fitted to DFT, searched at random for the complexes, intermediates and saddles, with protons passing directly or by way of the other molecules. It kept only paths on which the named etchant breaks the named bond, though a water may bind the centre too, and which leave the cluster's other bonds whole. So an attack by another of the molecules, on another bond or on a capping group may be faster. Most of that search ran on a quicker network that we taught to copy the potential, which then refined the lowest. A further search sought only a 1,2-shift, in which the oxidant's O binds one end of the bond, and the other end moves on to it as the oxidant splits. All structures are closed shells, so no path by way of radicals, or of the solid's own electrons and holes, was searched.", "structures_and_vibrations": "B3LYP-D4 in PySCF, in a C-PCM continuum of water with SMD's radii (but at least 2 Å for metals), then converged the lowest candidates, followed each saddle downhill to both its ends by relaxations in short steps, and gave the vibrations, by differences of its forces. Its basis is def2-SVP on H to F, and def2-TZVP on heavier atoms without the main groups' f functions, with diffuse functions on N, chalcogens and halogens. Every structure, vibration and energy here is from DFT or beyond. ", "energies": "Final energies are single points by PySCF, in the def2-TZVPD basis with density fitting, in SMD's continuum of water at 25 °C, with SMD18's radii for Br and I and at least 2 Å for each metal. Elements past Kr have def2's scalar-relativistic core potentials, and there is no other relativity, no spin–orbit coupling and no counterpoise correction. The second continuum is C-PCM, with 1.2 times the van der Waals radii (1.32 Å for H, and at least 2.4 Å for metals) and no surface tensions. The values in a vacuum are on the same structures. There most ions with two or more negative charges don't bind their last electrons, which only the basis holds in. CCSD(T) is a composite estimate of its basis limit in a vacuum, with ωB97M-V's solvation energy added: Hartree–Fock in quadruple zeta, MP2's correlation extrapolated from triple and quadruple zeta (both by PySCF), and Psi4's DLPNO-CCSD(T) less its local MP2 in triple zeta, with its normal cut-offs, but for a tight one on pairs and looser ones on triples. The bases are jun-cc-pV(n+d)Z for H, B to F and Al to Cl, cc-pwCVnZ for the d block, and aug-cc-pwCVnZ less its highest diffuse shell for the heavier p block, with core potentials from Cu on. The d block's outer cores and the heavier p block's d shells are correlated, and other cores are frozen. On 14 small reactions of ours, the local approximation was 0.014 eV (0.6% of their mean size) from canonical CCSD(T) on average, and at most 0.04 eV (3%), and bound every complex a little too weakly.", "charges_and_bond_orders": "Charges, Wiberg's bond orders (both in intrinsic atomic orbitals) and frontier levels are ωB97M-V's in SMD. Atoms are numbered by their lines in that point's own structure, and angles are in degrees.", "free_energies": "A free energy adds to each method's energy the zero-point and thermal terms of a rigid rotor and harmonic oscillator, with Grimme's free-rotor entropy for soft modes, at 1 mol/L. Each state is the lowest arrangement that was found for it, with no symmetry number or entropy of conformers, so values are for one bond. Changes of conformer and of hydrogen bonds, the moves of protons away from an intermediate's centre or within the reactants' and products' complexes, and a metal's uptake of water are all taken to be fast.", "barriers_and_rates": "The barrier is the largest rise in free energy along the path, from the separate reactants, their complex, or any intermediate that is reached before that rise's top. B3LYP-D4, with estimated thermal terms, judges which minima off the path are so reached. But where such a minimum seemed deep enough to raise the barrier, and its way in lay within about 30 kJ/mol of that top, ωB97M-V at 25 °C settles it for all methods. Every method's barrier is along the path that is lowest by ωB97M-V, which needn't be its own lowest. Rates are Eyring's, with no tunnelling or recrossing. The continuum is that of pure water at 25 °C at every temperature, which is a rough stand-in for a hot or concentrated bath, and its own entropy is counted in the energy. Bringing molecules together costs a gas's entropy here, so a barrier from the separate reactants probably grows too fast with temperature, by roughly 15 kJ/mol in 100 K, and these rates give no reliable activation energy."}, "known_errors": "These calculations missed their check against measurements, in every method. On 31 measured rates of molecules in water, ωB97M-V's barriers are 13 kJ/mol (17%) off on average, which is over a hundredfold in rate. It orders 49 of 53 clearly different pairs of molecules' rates rightly, but its differences are about as far off as the measured ones are large. Against 19 etch rates of Si, Ge and their compounds, each taken as one site's barrier, it's 27 kJ/mol (30%) off, and orders only 16 of 21 clear pairs rightly, so it doesn't predict selectivities. Its 22 activation energies are 30 kJ/mol (51%) too low on average. No molecule tested an oxidation, fluoride's attack on Si, or any bond of Si or Ge but Si–O, and nothing tested HfO₂, ZrO₂, a low-k film or any III–V compound but AlN. For bonds of Ge, ωB97M-V rightly makes SiGe slower than Si in TMAH, but with a barrier 40 kJ/mol (46%) too high. That of Ge in H₂O₂ is 57 (83%) too high, which wrongly makes it slower than Si there, though it really etches far faster. In our oxidations by peroxides, ωB97M-V is on average 14 kJ/mol (about 12% of the barrier) above CCSD(T) at 100 highest saddles whose O–O is over 1.7 Å, by up to 49, but on average level with it at 292 shorter ones. So a barrier with a long O–O is probably too high, and its choice between two mechanisms with unlike O–O lengths is unreliable. The products' complex is the lowest oxidised form that was found, which may lie further steps beyond the last saddle. In our own tests, three new searches in place of the one, with an earlier and less thorough way of following them up, moved 102 barriers by 4 kJ/mol (6%) on average, 13 of them by over 10, and by at most 26. Converging and vibrating the structures again in a triple-zeta basis on every atom moved 21 smaller cases' barriers by 1.2 kJ/mol (1.4%) on average, and by at most 4. The forces leave out the grid's response. Adding it, on a finer grid, moved 34 structures' free energies by 0.3 kJ/mol on average (0.4% of a typical barrier), and by at most 3.", "separate_reactants": {"about": "The zero of every level is the cluster alone at 1 mol/L, and the etchant together with its waters at 1 mol/L, each in the continuum. That leaves out the coming together of Cl⁻, H₃O⁺ and H₂O₂ from a dilute bath, whose free energy is +42 kJ/mol by ωB97M-V at 1 mol/L, from three waters round each.", "cluster": {"centre": "Si2", "centre's_charge": 0.14, "centre's_neighbours": [{"atoms": "Si2–Ge4", "group": "GeH₃, which leaves", "length_ang": 2.39, "bond_order": 0.99, "charge": 0.24}, {"atoms": "Si2–Ge1", "group": "GeH₃", "length_ang": 2.39, "bond_order": 0.99, "charge": 0.24, "angle_from_the_leaving_atom": 110}, {"atoms": "Si2–Ge3", "group": "GeH₃", "length_ang": 2.391, "bond_order": 0.99, "charge": 0.24, "angle_from_the_leaving_atom": 110}, {"atoms": "Si2–H8", "group": "H", "length_ang": 1.49, "bond_order": 0.96, "charge": -0.1, "angle_from_the_leaving_atom": 109}], "highest_filled_eV": -9.488, "lowest_empty_eV": 1.269}, "etchant_with_its_waters": {"molecules": "H₂O₂ + Cl⁻ + H₃O⁺ + 2 H₂O", "highest_filled_eV": -9.955}}, "mechanism": "oxidation in one step", "lowest_path_found": [{"point": "the reactants' complex", "molecules": "Ge₃SiH₁₀ + H₂O₂ + Cl⁻ + H₃O⁺ + 2 H₂O", "free_energy_at_25_C_kJ_per_mol": {"ωB97M-V": 25.5, "PBE0-D3(BJ)": 24.0, "r²SCAN-D4": 26.1, "LC-ωPBE-D3(BJ)": 24.6, "ωB97M-V in C-PCM": 43.2}, "energy_without_thermal_terms_by_ωB97M-V_kJ_per_mol": -26.1, "centre": "Si2", "centre's_charge": 0.13, "centre's_neighbours": [{"atoms": "Si2–Ge4", "group": "GeH₃, which leaves", "length_ang": 2.39, "bond_order": 0.99, "charge": 0.24}, {"atoms": "Si2–Ge1", "group": "GeH₃", "length_ang": 2.39, "bond_order": 0.99, "charge": 0.24, "angle_from_the_leaving_atom": 109}, {"atoms": "Si2–Ge3", "group": "GeH₃", "length_ang": 2.39, "bond_order": 0.99, "charge": 0.24, "angle_from_the_leaving_atom": 109}, {"atoms": "Si2–H14", "group": "H", "length_ang": 1.49, "bond_order": 0.96, "charge": -0.1, "angle_from_the_leaving_atom": 110}], "imaginary_modes_counted_as_real_per_cm": ["3i"]}, {"point": "saddle 1", "what": "Between the two ends of its descents, Si2–O5 forms, Ge4–O5 forms, Si2–Ge4 breaks, O5–O6 breaks, H22 moves from O8 to O6 and H27 moves from O5 to O9.", "unstable_mode_per_cm": "423i", "that_mode_mostly_changes": ["O5–O6", "Ge4–O5", "Si2–O5"], "free_energy_at_25_C_kJ_per_mol": {"ωB97M-V": 141.2, "PBE0-D3(BJ)": 133.4, "r²SCAN-D4": 108.4, "LC-ωPBE-D3(BJ)": 160.2, "ωB97M-V in C-PCM": 151.2}, "energy_without_thermal_terms_by_ωB97M-V_kJ_per_mol": 89.4, "centre": "Si2", "centre's_charge": 0.42, "centre's_neighbours": [{"atoms": "Si2–Ge4", "group": "GeH₃, which leaves", "length_ang": 2.46, "bond_order": 0.83, "charge": 0.21}, {"atoms": "Si2–Ge1", "group": "GeH₃", "length_ang": 2.488, "bond_order": 0.81, "charge": 0.08, "angle_from_the_leaving_atom": 91}, {"atoms": "Si2–Ge3", "group": "GeH₃", "length_ang": 2.4, "bond_order": 0.96, "charge": 0.19, "angle_from_the_leaving_atom": 120}, {"atoms": "Si2–O5", "group": "O(O)", "length_ang": 1.928, "bond_order": 0.35, "charge": -0.5, "hydrogen_bonds_accepted": 1, "angle_from_the_leaving_atom": 75}, {"atoms": "Si2–H14", "group": "H", "length_ang": 1.491, "bond_order": 0.91, "charge": -0.15, "angle_from_the_leaving_atom": 123}], "other_changing_bonds": [{"atoms": "Ge4–O5", "length_ang": 2.704, "bond_order": 0.11}, {"atoms": "O5–O6", "length_ang": 1.581, "bond_order": 0.83}, {"atoms": "O5–H27", "length_ang": 1.549, "bond_order": 0.18}, {"atoms": "O6–H22", "length_ang": 1.069, "bond_order": 0.57}, {"atoms": "O8–H22", "length_ang": 1.42, "bond_order": 0.26}, {"atoms": "O9–H27", "length_ang": 1.033, "bond_order": 0.65}], "other_imaginary_modes_counted_as_real_per_cm": ["7i"]}, {"point": "the products' complex", "molecules": "Ge₃SiH₁₀O + H₃O⁺ + Cl⁻ + 3 H₂O", "free_energy_at_25_C_kJ_per_mol": {"ωB97M-V": -394.8, "PBE0-D3(BJ)": -378.1, "r²SCAN-D4": -384.4, "LC-ωPBE-D3(BJ)": -392.9, "ωB97M-V in C-PCM": -382.4}, "energy_without_thermal_terms_by_ωB97M-V_kJ_per_mol": -450.5, "centre": "Si2", "centre's_charge": 0.73, "centre's_neighbours": [{"atoms": "Si2–Ge4", "group": "GeH₃(O), which leaves", "length_ang": 3.189, "bond_order": 0, "charge": 0.82}, {"atoms": "Si2–Ge1", "group": "GeH₃", "length_ang": 2.392, "bond_order": 0.97, "charge": 0.21}, {"atoms": "Si2–Ge3", "group": "GeH₃", "length_ang": 2.397, "bond_order": 0.95, "charge": 0.18}, {"atoms": "Si2–O6", "group": "O(Ge)", "length_ang": 1.67, "bond_order": 0.73, "charge": -0.94, "hydrogen_bonds_accepted": 1}, {"atoms": "Si2–H14", "group": "H", "length_ang": 1.49, "bond_order": 0.91, "charge": -0.14}]}], "barrier": {"at_25_C_kJ_per_mol": {"ωB97M-V": 141.2, "PBE0-D3(BJ)": 133.4, "r²SCAN-D4": 108.4, "LC-ωPBE-D3(BJ)": 160.2, "ωB97M-V in C-PCM": 151.2}, "range_over_the_methods_kJ_per_mol": 51.8, "that_range_as_percent_of_ωB97M-V's_barrier": 37, "by_ωB97M-V_it_runs": "from the separate reactants to saddle 1", "its_parts_by_ωB97M-V_kJ_per_mol": {"energy_in_a_vacuum": 134.9, "the_continuum": -45.5, "zero_point_energy": -2.2, "thermal_enthalpy": 0.7, "minus_T_times_entropy": 53.3}, "the_same_rise_by_the_structures'_B3LYP-D4_kJ_per_mol": 130.8}, "rates": [{"celsius": 25, "barrier_by_ωB97M-V_kJ_per_mol": 141.2, "log10_of_the_rate_per_second_with_1_mol_per_L_of_etchant_with_its_parts_together": {"ωB97M-V": -11.9, "PBE0-D3(BJ)": -10.6, "r²SCAN-D4": -6.2, "LC-ωPBE-D3(BJ)": -15.3, "ωB97M-V in C-PCM": -13.7}}, {"celsius": 80, "barrier_by_ωB97M-V_kJ_per_mol": 151.3, "log10_of_the_rate_per_second_with_1_mol_per_L_of_etchant_with_its_parts_together": {"ωB97M-V": -9.5, "PBE0-D3(BJ)": -8.4, "r²SCAN-D4": -4.7, "LC-ωPBE-D3(BJ)": -12.3, "ωB97M-V in C-PCM": -11.0}}], "rival_saddles": [{"between_the_same_states_as": "saddle 1", "point": "saddle 2", "what": "Between the two ends of its descents, Si2–O6 forms, Ge4–O6 forms, Si2–Ge4 breaks, O5–O6 breaks and H22 moves from O6 to O8.", "unstable_mode_per_cm": "589i", "that_mode_mostly_changes": ["O5–O6", "Si2–O6", "Ge4–O6"], "free_energy_at_25_C_kJ_per_mol": {"ωB97M-V": 144.6, "PBE0-D3(BJ)": 127.0, "r²SCAN-D4": 91.2, "LC-ωPBE-D3(BJ)": 170.1, "ωB97M-V in C-PCM": 147.5}, "energy_without_thermal_terms_by_ωB97M-V_kJ_per_mol": 95.4, "centre": "Si2", "centre's_charge": 0.25, "centre's_neighbours": [{"atoms": "Si2–Ge4", "group": "GeH₃, which leaves", "length_ang": 2.502, "bond_order": 0.78, "charge": 0.32}, {"atoms": "Si2–Ge1", "group": "GeH₃", "length_ang": 2.434, "bond_order": 0.9, "charge": 0.21, "angle_from_the_leaving_atom": 93}, {"atoms": "Si2–Ge3", "group": "GeH₃", "length_ang": 2.389, "bond_order": 0.99, "charge": 0.26, "angle_from_the_leaving_atom": 123}, {"atoms": "Si2–O6", "group": "OH(O)", "length_ang": 2.26, "bond_order": 0.23, "charge": -0.38, "hydrogen_bonds_accepted": 0, "angle_from_the_leaving_atom": 66}, {"atoms": "Si2–H14", "group": "H", "length_ang": 1.482, "bond_order": 0.95, "charge": -0.11, "angle_from_the_leaving_atom": 116}], "other_changing_bonds": [{"atoms": "Ge4–O6", "length_ang": 2.597, "bond_order": 0.15}, {"atoms": "O5–O6", "length_ang": 1.698, "bond_order": 0.71}, {"atoms": "O6–H22", "length_ang": 1.033, "bond_order": 0.66}, {"atoms": "O8–H22", "length_ang": 1.567, "bond_order": 0.18}]}], "net_reaction": {"about": "That bond's reaction with the neutral reagent, between separate molecules in the continuum with no explicit water, each at 1 mol/L but for water, which is pure. The path's own products may differ from these, as by taking up water. Against eight measured equilibria, ωB97M-V's net reactions are 28 kJ/mol (109%) too favourable for the four in which HF replaces a borate's OH, and 6 (47%) off on average for the rest.", "smiles": "OO + [GeH3][SiH]([GeH3])[GeH3] >> O + [GeH3][O][SiH]([GeH3])[GeH3]", "free_energy_at_25_C_kJ_per_mol": {"ωB97M-V": -408.1, "PBE0-D3(BJ)": -386.6, "r²SCAN-D4": -397.8, "LC-ωPBE-D3(BJ)": -401.7, "CCSD(T)": -414.5, "ωB97M-V in C-PCM": -405.4}, "energy_without_thermal_terms_by_ωB97M-V_kJ_per_mol": -421.8}, "starts_in_the_search": 14282, "doubts": ["Some of these results are doubtful; see the notes after them."], "series": ["Si–GeH₃, with H or GeH₃ on the centre, in which what changes is the number of GeH₃ groups on the centre", "SiH–GeH₃, with SiH₃ or GeH₃ on the centre, in which what changes is the number of GeH₃ groups on the centre", "MH with three M′H₃ groups, one of which leaves, in which what changes is the elements M and M′", "SiH(GeH₃)₂–GeH₃ with each etchant"], "structures_ang": {"the separate cluster": ["Ge -1.909 -0.690 0.993", "Si -0.333 0.466 -0.381", "Ge 1.278 1.575 0.994", "Ge 0.770 -1.084 -1.828", "H -2.629 0.277 1.957", "H -1.181 -1.755 1.840", "H -2.979 -1.405 0.141", "H -1.051 1.481 -1.202", "H 0.602 2.580 1.951", "H 2.040 0.540 1.848", "H 2.310 2.343 0.141", "H 1.814 -0.373 -2.716", "H 1.503 -2.151 -0.988", "H -0.236 -1.806 -2.750"], "the reactants' complex": ["Ge 1.158 1.663 -1.709", "Si 2.896 0.724 -0.363", "Ge 2.006 -0.047 1.716", "Ge 3.878 -1.119 -1.527", "O -0.940 -1.551 -0.700", "O -1.424 -2.432 0.324", "Cl -2.495 -0.822 2.737", "O -1.525 1.752 1.221", "O -2.484 0.597 -0.833", "O -4.546 -0.202 0.448", "H 1.745 2.330 -2.972", "H 0.190 0.553 -2.163", "H 0.351 2.726 -0.935", "H 3.932 1.761 -0.100", "H 3.119 -0.588 2.639", "H 1.264 1.082 2.464", "H 1.001 -1.190 1.464", "H 5.019 -1.761 -0.709", "H 4.450 -0.684 -2.893", "H 2.803 -2.198 -1.779", "H -0.040 -1.312 -0.402", "H -1.741 -1.825 1.051", "H -1.900 -0.221 -0.878", "H -0.556 1.818 1.196", "H -1.721 1.006 1.840", "H -2.056 1.161 -0.075", "H -3.376 0.272 -0.425", "H -4.051 -0.480 1.257", "H -4.957 -1.012 0.106"], "saddle 1": ["Ge -0.024 3.062 -2.834", "Si -0.397 1.230 -1.193", "Ge 0.828 -0.457 -2.381", "Ge 0.707 2.526 0.583", "O -0.585 0.157 0.398", "O -1.535 -1.107 0.371", "Cl 0.440 -1.219 4.344", "O -2.219 -1.130 2.763", "O 1.351 -1.059 1.559", "O 0.262 -3.050 0.195", "H -0.771 2.789 -4.176", "H 1.460 3.281 -3.253", "H -0.513 4.478 -2.401", "H -1.874 1.193 -1.385", "H 1.165 -0.049 -3.835", "H 2.171 -0.754 -1.673", "H 0.065 -1.802 -2.459", "H 1.166 1.877 1.907", "H 1.956 3.155 -0.080", "H -0.260 3.678 0.943", "H -0.914 -1.891 0.225", "H -1.845 -1.149 1.393", "H -2.751 -1.910 2.989", "H 1.081 -1.131 2.549", "H -1.403 -1.187 3.328", "H 1.165 -1.946 1.136", "H 0.650 -0.447 1.111", "H 0.034 -3.912 0.579", "H 0.590 -3.229 -0.703"], "the products' complex": ["Ge -1.792 -2.240 -1.957", "Si -2.015 -0.048 -1.028", "Ge -0.954 1.566 -2.447", "Ge -1.411 1.166 1.859", "O 0.677 -1.719 0.761", "O -1.309 -0.061 0.486", "Cl 3.001 1.572 2.818", "O 2.043 1.808 -0.122", "O 1.905 -1.283 2.946", "O 2.057 -0.696 -1.100", "H -0.318 -2.529 -2.309", "H -2.623 -2.342 -3.253", "H -2.279 -3.326 -0.975", "H -3.454 0.306 -0.874", "H 0.357 0.999 -3.031", "H -1.876 1.941 -3.627", "H -0.609 2.857 -1.673", "H -2.911 1.397 2.087", "H -0.682 2.423 1.370", "H -0.708 0.456 3.016", "H 2.065 0.255 -0.798", "H -0.134 -1.116 0.728", "H 2.328 1.752 0.825", "H 1.132 2.141 -0.088", "H 1.163 -1.540 1.658", "H 1.298 -1.326 3.702", "H 2.253 -0.349 2.941", "H 1.518 -0.701 -1.907", "H 1.281 -1.363 -0.008"], "saddle 2": ["Ge 2.818 -0.895 3.188", "Si 0.942 -0.766 1.643", "Ge -0.084 1.291 2.296", "Ge 2.428 -0.956 -0.360", "O -1.687 -1.314 -0.953", "O -0.168 -0.892 -0.322", "Cl -2.614 2.063 -3.045", "O -0.100 1.531 -1.262", "O -3.284 0.581 -0.377", "O -1.447 -0.806 -3.442", "H 3.759 -2.072 2.847", "H 3.651 0.404 3.149", "H 2.295 -1.096 4.630", "H 0.146 -1.972 1.970", "H -1.497 1.486 1.712", "H -0.191 1.331 3.836", "H 0.800 2.470 1.847", "H 2.132 -0.201 -1.663", "H 3.766 -0.429 0.207", "H 2.520 -2.471 -0.615", "H -1.556 -1.169 -1.971", "H -0.138 0.064 -0.714", "H 0.681 1.618 -1.831", "H -0.869 1.749 -1.842", "H -2.316 -0.544 -0.646", "H -2.944 1.113 0.362", "H -3.174 1.151 -1.179", "H -1.854 0.095 -3.470", "H -2.016 -1.365 -3.995"]}, "notes_on_the_results": {"doubts": ["By PBE0-D3(BJ) and r²SCAN-D4, saddle 2 is lower than saddle 1, so their own lowest path would cross that one."]}, "run_times": ["search by a learned potential (OrbMol-v2) plus a model of solvation, 3 runs (29 atoms): 298 to 859 s each on 32 vCPUs (AMD EPYC, Intel Xeon).", "convergence of saddles, with the descents to their ends, by B3LYP-D4 in C-PCM water, in PySCF, 2 runs (29 atoms): 1,300 to 1,984 s each on 16 vCPUs (AMD EPYC).", "relaxation of the lowest candidates by B3LYP-D4 in C-PCM water, in PySCF, 3 runs (29 atoms): 176 to 1,010 s each on 16 vCPUs (AMD EPYC, Intel Xeon).", "vibrations by B3LYP-D4 in C-PCM water, in PySCF, 4 runs (29 atoms): 944 to 1,333 s each on 32 vCPUs (AMD EPYC, Intel Xeon).", "def2-TZVPD single points in PySCF, in four functionals in SMD water, and in ωB97M-V also in C-PCM and a vacuum, 5 runs (29 atoms): 710 to 1,073 s each on 8 vCPUs (AMD EPYC, Intel Xeon).", "search by a learned potential (OrbMol-v2) plus a model of solvation, 5 runs (14 to 15 atoms): 77 to 351 s each on 16 vCPUs (AMD EPYC, Intel Xeon).", "relaxation of the lowest candidates by B3LYP-D4 in C-PCM water, in PySCF, 5 runs (3 to 15 atoms): 17 to 277 s each on 4 vCPUs (AMD EPYC, Intel Xeon).", "vibrations by B3LYP-D4 in C-PCM water, in PySCF, 2 runs (14 to 15 atoms): 179 to 197 s each on 16 vCPUs (AMD EPYC, Intel Xeon).", "vibrations by B3LYP-D4 in C-PCM water, in PySCF, 4 runs (3 to 15 atoms): 7 to 371 s each on 4 vCPUs (AMD EPYC, Intel Xeon).", "def2-TZVPD single points in PySCF, in four functionals in SMD water, and in ωB97M-V also in C-PCM and a vacuum, 6 runs (3 to 15 atoms): 18 to 273 s each on 4 vCPUs (AMD EPYC, Intel Xeon).", "search by a learned potential (OrbMol-v2) plus a model of solvation, 2 runs (3 to 4 atoms): 10 to 60 s each on 4 vCPUs (AMD EPYC).", "relaxation of the lowest candidates by B3LYP-D4 in C-PCM water, in PySCF (15 atoms): 262 s on 8 vCPUs (AMD EPYC)."]}